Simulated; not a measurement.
{"title": "Cl₂ breaking the Si–N back bond (to *N) of (*N)₂(*NH)SiCl, on β-Si₃N₄(0001) with 6.0 Cl and 6.0 NH per nm²", "sort": "cleavage of a back bond", "process": "chemical etching, by neutral molecules or atoms in a vacuum, with no ions, light or solvent", "equation": "(*N)₂(*NH)SiCl + Cl₂(g) → (*N)(*NH)SiCl₂ + *NCl", "notation": "A star marks an atom that is bound to the rest of the solid, a dot a dangling bond, and (g) one molecule or atom in the gas.", "surface": "β-Si₃N₄(0001) with 6.0 Cl and 6.0 NH per nm².", "molecules": ["Cl₂, chlorine"], "series": [{"series": "A molecule breaks one of a surface atom's bonds (the proton's relay: none; the surface: β-Si₃N₄(0001) with 6.0 Cl and 6.0 NH per nm²; the site: 1; the bond: to *N (a back bond); the atom's end groups: Cl; the atom's bonds to the solid: 3)", "what_changes": "the etchant", "here": "Cl₂"}, {"series": "A molecule breaks one of a surface atom's bonds (the etchant: Cl₂; the proton's relay: none; the surface: β-Si₃N₄(0001) with 6.0 Cl and 6.0 NH per nm²; the site: 1; the atom's end groups: Cl; the atom's bonds to the solid: 3; the kind of bond: one to the solid)", "what_changes": "the bond", "here": "to *N (a back bond)"}, {"series": "A molecule breaks one of a surface atom's bonds (the etchant: Cl₂; the proton's relay: none; the atom's end groups: Cl; the atom's bonds to the solid: 3; the kind of bond: one to the solid)", "what_changes": "the surface and its site, and where an atom has unlike bonds the one that breaks", "here": "β-Si₃N₄(0001) with 6.0 Cl and 6.0 NH per nm²; site 1; (*N)₂(*NH)SiCl; bond to *N (a back bond)"}, {"series": "A molecule breaks one of a surface atom's bonds (the etchant: Cl₂; the proton's relay: none; the surface: β-Si₃N₄(0001) with 6.0 Cl and 6.0 NH per nm²; the site: 1; the atom's end groups at first: Cl; the kind of bond: one to the solid; the earlier steps' gas: HCl)", "what_changes": "the number of earlier steps on that atom, and where an atom has unlike bonds the one that breaks", "here": "0, (*N)₂(*NH)SiCl, bond to *N (a back bond)"}], "method": {"slab": "The slab was cut from the bulk crystal, with five atomic planes. Its lowest layers are held at the bulk's places, and their cut bonds are capped with H. Its top was annealed with the learned potential PET-MAD-S 1.6, and r²SCAN+rVV10 then chose among several forms. For this record DFT relaxed all but the 60 held atoms of the slab's 141 (Si₄₅N₆₀H₂₇Cl₉), in a periodic cell of 13.16 by 13.16 Å at 120° (1.50 nm²) that is 25 Å high.", "dft": "Plane-wave PAW DFT, with a cutoff of 510 eV (around which the plane waves fade out), the Γ point alone, Gaussian smearing of 0.01 eV and a dipole correction. Each gas is one molecule in a box, at the same cutoff. Structures were converged on r²SCAN+rVV10's own forces, to 0.03 eV/Å unless a doubt says otherwise, by our optimiser, in which a learned potential only chooses the next point. Each energy is then a single point with a search for lower electronic states, magnetic ones included. The values in HSE06-D3(BJ), rev-vdW-DF2, RPBE and ωB97M-V are such single points on r²SCAN+rVV10's structures, and not those methods' own minima or saddles. RPBE has no dispersion term, so can put a state that dispersion binds, as it does a large adsorbed molecule, far too high.", "search": "Paths were searched with the potential PET-MAD (PET-MAD-S 1.6, learned from r²SCAN without spin), with D3(BJ) added. From 2 choices of reacting atoms it relaxed 96 poses with the bonds half made, tried to climb from 2 of them to saddles, and drove the bonds from 26 other starts, and found 7 paths, repeats included. One of the lowest paths was then tried in DFT. A path, or another reaction altogether, may exist. Beside those counts, a second search from 22 new starts, with another learned potential, offered DFT no further path. Paths that begin after some other reaction were refused. That was so for 15 of the first search's tries, so another reaction may come first. Products with no other broken bond were also sought from every side of the bond. A further try sought open lines along which to lead the etchant to the bond, but none looked promising in PET-MAD, so DFT followed none.", "zero_point_terms": "They are harmonic, from the vibrations of 11 atoms at and around the reacting bonds, with all the others held.", "warnings": "The optimiser's points go through the program's interface for dynamics, which can warn of a trajectory's energy whenever the search jumps to an unrelated structure. A real change of electronic state at a given structure shows against its single point, and is then listed as a doubt."}, "known_errors": ["Where 17 saddles from the same search were set against experiments, mostly for small molecules on silicon and metals, r²SCAN+rVV10's energy from the gas was off by 0.38 eV on average (70% of their mean size), and too low in 16. Against seven measured activation energies of eliminations from silanes, halodisilanes and germanes in the gas, r²SCAN+rVV10 with zero-point terms was off by 0.18 eV on average (8%), and missed our mark on the changes between like reactions (0.28 eV off, or about 100% of their mean size). On those molecules ωB97M-V (7%) and CCSD(T) (5%) met our marks. The highest step of one atom's removal didn't predict the measured activation energies of eight whole etches of Si and SiO₂, and missed our mark. Three of those, all by halogens or their atoms, had a stage for which no path to a stable product was found, and the other five were off by 0.8 eV on average (about 80%).", "In a random 44 steps with a whole barrier, a harder search from another seed moved that by a mean 0.04 eV (3%), and lowered no highest saddle by over 0.05 eV, but in two it found only a barrier 0.3 or 0.5 eV (5 or 48%) higher. Of eight with a partial or stray path, it lowered one by 1.05 eV (75% of those barriers' mean). Of 11 with no barrier, it gave a saddle in one. ", "Energies are electronic ones, extrapolated to no smearing, with no zero-point, thermal or entropy terms and no spin–orbit coupling. They hold for this slab and coverage, and the slab's size wasn't varied for this case."], "doubts": ["In this step both of the molecule's halves form new bonds. A step in which one atom is taken and the rest escapes as a radical wasn't searched, and may be easier."], "reacting_bonds": {"mechanism_searched": "The reacting Si atom gains Cl, and the N atom from which it parts gains Cl.", "where_the_product's_search_began": "directly", "bonds_to_form": ["Si85–Cl142", "N79–Cl143"], "bonds_to_break": ["Cl142–Cl143", "Si85–N79"]}, "outcome": "No path for this step was found, so the barrier is unknown. The search ended thus: “It reacted in another way first.” The product is the lowest that a separate search with the potential found, relaxed by DFT.", "values": [{"quantity": "barrier", "definition": "No path was found.", "eV": null}, {"quantity": "adsorption energy", "definition": "The energy of the adsorbed complex less that of the reactants apart. It's negative where the gas binds, before it reacts. Only places near the reacting sites were searched.", "eV": {"r²SCAN+rVV10": -0.19, "HSE06-D3(BJ)": -0.2, "rev-vdW-DF2": -0.16, "RPBE": 0.14, "ωB97M-V": -0.17}, "agreement": "The slab's 4 methods with dispersion agree on the sign, and span 0.04 eV, or 21% of r²SCAN+rVV10's value. RPBE, without dispersion, has the opposite sign to r²SCAN+rVV10.", "zero_point_term_to_add_eV": {"r²SCAN+rVV10": 0.01}}, {"quantity": "reaction energy", "definition": "The energy of the surface after the step less that of the reactants apart. It's negative where the step releases energy.", "eV": {"r²SCAN+rVV10": 2.81, "HSE06-D3(BJ)": 2.8, "rev-vdW-DF2": 2.76, "RPBE": 3.98, "ωB97M-V": 2.8}, "agreement": "The slab's 4 methods with dispersion agree on the sign, and span 0.05 eV, or 2% of r²SCAN+rVV10's value. RPBE, without dispersion, has the same sign as r²SCAN+rVV10.", "zero_point_term_to_add_eV": {"r²SCAN+rVV10": 0.01}}], "states": {"about": "All of these are r²SCAN+rVV10's, unless a key names another method. An atom's number is its place in the cell, and a bonded neighbour is any atom within about 1.3 times the sum of the covalent radii, which at a saddle can be a mere contact. Energies count from the surface before the step, with any arriving gas far away. Stiff vibrations are the harmonic ones above 1300 cm⁻¹, of the atoms around the reacting bonds alone. A slab's gap and edges are those of the whole thin slab at its k-points, surface states and underside included, so they aren't the material's own. Where a molecule has no bound empty level, its LUMO is a state of its box. The dipole is the whole cell's, and is positive where its positive end is on top.", "in_order": [{"state": "the surface before the step", "is": "a minimum", "lengths_Å": {"Si85–N79": 1.73}, "stiff_vibrations_per_cm": [3544], "bonded_neighbours_Å": {"N79": "Si85 1.73, Si67 1.73, Si43 1.74", "Si85": "N99 1.69, N94 1.71, N79 1.73, Cl133 2.07"}, "bader_charges_e": {"N79": -2.41, "Si85": 3.18}, "gap_eV": {"r²SCAN+rVV10": 4.64, "HSE06-D3(BJ)": 5.04}, "band_edges_from_the_vacuum_eV": {"r²SCAN+rVV10": {"highest_filled": -6.46, "lowest_empty": -1.82}, "HSE06-D3(BJ)": {"highest_filled": -7.08, "lowest_empty": -2.04}}, "dipole_e_Å": -1.1}, {"state": "the arriving gas", "is": "a molecule of Cl₂", "lengths_Å": {"Cl142–Cl143": 1.99}, "bonded_neighbours_Å": {"Cl142": "Cl143 1.99", "Cl143": "Cl142 1.99"}, "bader_charges_e": {"Cl142": 0.0, "Cl143": 0.0}, "homo_lumo_gap_eV": {"r²SCAN+rVV10": 3.47, "HSE06-D3(BJ)": 4.75}}, {"state": "the adsorbed complex", "is": "a minimum off the path, the lowest that was found with the gas whole, which may lie at another site", "energy_eV": -0.19, "lengths_Å": {"Cl142–Cl143": 2.0, "Cl142–Cl139": 3.07, "Cl142–Cl137": 3.51}, "stiff_vibrations_per_cm": [3528], "bonded_neighbours_Å": {"Cl137": "Si89 2.06", "Cl139": "Si91 2.07", "Cl142": "Cl143 2.00", "Cl143": "Cl142 2.00"}, "bader_charges_e": {"Cl137": -0.79, "Cl139": -0.77, "Cl142": -0.01, "Cl143": -0.02, "sum over the atoms from the gas": -0.02}, "gap_eV": {"r²SCAN+rVV10": 2.44, "HSE06-D3(BJ)": 3.62}, "dipole_e_Å": -1.14}, {"state": "the surface after the step", "is": "a minimum", "energy_eV": 2.81, "lengths_Å": {"Si85–Cl142": 2.06, "N79–Cl143": 1.76, "Cl142–Cl143": 3.45, "Si85–N79": 3.15}, "stiff_vibrations_per_cm": [3472], "bonded_neighbours_Å": {"N79": "Cl143 1.76, Si67 1.77, Si43 1.77", "Si85": "N94 1.71, N99 1.71, Cl142 2.06, Cl133 2.07", "Cl142": "Si85 2.06", "Cl143": "N79 1.76, Si67 2.55, Si72 2.55"}, "bader_charges_e": {"N79": -1.6, "Si85": 3.11, "Cl142": -0.78, "Cl143": -0.08, "sum over the atoms from the gas": -0.86}, "gap_eV": {"r²SCAN+rVV10": 3.53, "HSE06-D3(BJ)": 4.71}, "band_edges_from_the_vacuum_eV": {"r²SCAN+rVV10": {"highest_filled": -6.61, "lowest_empty": -3.08}, "HSE06-D3(BJ)": {"highest_filled": -7.24, "lowest_empty": -2.53}}, "dipole_e_Å": -1.26, "other_bonds_since_the_reactants": "Si67–Cl143 and Si72–Cl143 formed"}]}, "structures": {"about": "Positions in Å of the reacting groups and the atoms that hold them, with the vacuum along +z. The minima and saddles are r²SCAN+rVV10's. The slab is periodic in its plane, so two bonded atoms may be printed a cell apart.", "the surface before the step": "Si43 1.51 2.21 10.10; Si67 2.67 -0.20 11.56; Si72 -1.16 2.41 11.56; N79 1.98 1.38 11.55; Si85 1.54 2.22 12.99; N94 2.19 3.80 13.06; N99 -0.14 2.39 12.92; Cl133 2.05 1.35 14.80", "the surface after the step": "Si43 1.49 2.22 10.09; Si67 2.76 -0.31 11.53; Si72 -1.15 2.47 11.62; N79 1.86 1.21 11.50; Si85 1.05 2.74 14.13; N94 2.04 3.91 13.37; N99 -0.37 2.75 13.18; Cl133 0.34 3.13 16.03; Cl142 2.16 1.10 14.70; Cl143 0.33 0.40 11.86"}, "notes_on_the_results": {"doubts": ["The crystal's own narrow channels run straight through the slab, to its held back. Its lowest empty level lies at its back."]}, "run_times": ["search for the lowest product with the learned potential PET-MAD and D3(BJ), 2 runs (143 atoms): 607 to 665 s each on 16 vCPUs (AMD EPYC, Intel Xeon).", "search for the step's paths with the learned potential PET-MAD and D3(BJ), 2 runs (143 atoms): 4,138 to 7,871 s each on 16 vCPUs (AMD EPYC).", "starts for a second search with the learned potential PET-MAD and D3(BJ), 2 runs (143 atoms): 277 to 299 s each on 8 vCPUs (Intel Xeon).", "searches for saddles and their ends with a learned potential, and not DFT, 2 runs (143 atoms): 71 to 163 s each on one shared H100.", "r²SCAN+rVV10 relaxation, with the learned potential PET-MAD choosing the steps, 10 runs (141 to 143 atoms): 36 to 278 s each on 16 vCPUs (AMD EPYC, Intel Xeon).", "r²SCAN+rVV10 single point, with a search for lower electronic states, 16 runs (141 to 143 atoms): 59 to 507 s each on 16 vCPUs (AMD EPYC, Intel Xeon, Intel Xeon 6975P-C).", "r²SCAN+rVV10 relaxation of a molecule in the DFT code, with the learned potential PET-MAD choosing the steps (2 atoms): 10 s on 8 vCPUs (AMD EPYC).", "r²SCAN+rVV10 single point of a molecule in the DFT code, with a search for lower electronic states (2 atoms): 13 s on 8 vCPUs (AMD EPYC).", "r²SCAN+rVV10 search for saddles and their ends in the DFT code, with the learned potential PET-MAD choosing the steps, 3 runs (143 atoms): 1,869 to 2,661 s each on 16 vCPUs (AMD EPYC, Intel Xeon).", "rev-vdW-DF2 single point of a molecule in the DFT code, with a search for lower electronic states (2 atoms): 9 s on 8 vCPUs (AMD EPYC).", "RPBE single point of a molecule in the DFT code, with a search for lower electronic states (2 atoms): 5 s on 8 vCPUs (AMD EPYC).", "HSE06-D3(BJ) single point of a molecule in the DFT code, with a search for lower electronic states (2 atoms): 9 s on 8 vCPUs (AMD EPYC).", "ωB97M-V single point of a molecule in the DFT code, with a search for lower electronic states (2 atoms): 19 s on 8 vCPUs (AMD EPYC).", "rev-vdW-DF2 single point, with a search for lower electronic states, 4 runs (141 to 143 atoms): 41 to 95 s each on 16 vCPUs (AMD EPYC, Intel Xeon).", "RPBE single point, with a search for lower electronic states, 4 runs (141 to 143 atoms): 22 to 71 s each on 16 vCPUs (AMD EPYC, Intel Xeon).", "HSE06-D3(BJ) single point, with a search for lower electronic states, 4 runs (141 to 143 atoms): 16 to 24 s each on one H100.", "ωB97M-V single point, with a search for lower electronic states, 3 runs (141 to 143 atoms): 26 to 35 s each on one H100.", "r²SCAN+rVV10 force constants by finite differences in the DFT code, 7 runs (141 to 143 atoms): 585 to 2,342 s each on 16 vCPUs (AMD EPYC 9755, Intel Xeon 6975P-C).", "r²SCAN+rVV10 force constants by finite differences in the DFT code (2 atoms): 23 s on 8 vCPUs (AMD EPYC).", "rev-vdW-DF2 single points on 3 structures in the DFT code, with a search for lower electronic states (143 atoms): 435 s on 16 vCPUs (AMD EPYC 9755).", "RPBE single points on 3 structures in the DFT code, with a search for lower electronic states (143 atoms): 256 s on 16 vCPUs (Intel Xeon).", "HSE06-D3(BJ) single points on 3 structures in the DFT code, with a search for lower electronic states (143 atoms): 56 s on one H100.", "single points of a molecule or a capped cluster in HSE06-D3(BJ), ωB97M-V, r²SCAN+rVV10, in a triple-zeta basis, in the DFT code, 3 runs (2 to 13 atoms): 3 to 8 s each on 8 vCPUs (AMD EPYC, AMD EPYC 9755).", "CCSD(T) of a molecule or a capped cluster in a triple-zeta basis, with MP2 in a quadruple-zeta one, in the DFT code, 2 runs (2 to 11 atoms): 4 to 48 s each on 8 vCPUs (AMD EPYC, Intel Xeon).", "CCSD(T) of a molecule or a capped cluster in a triple-zeta basis, with MP2 in a quadruple-zeta one, in the DFT code (13 atoms): 31 s on 16 vCPUs (Intel Xeon 6975P-C).", "search for open lines to the bond with the learned potential PET-MAD and D3(BJ) (143 atoms): 945 s on 16 vCPUs (AMD EPYC).", "search for an intact product with the learned potential PET-MAD and D3(BJ) (143 atoms): 933 s on 16 vCPUs (AMD EPYC)."]}